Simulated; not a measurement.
{"formula": "NaAuF4", "space_group": "I4/mcm", "property": "lattice thermal conductivity", "of": {"temperature_K": 600}, "method": {"name": "the phonons' Boltzmann equation with three-phonon, four-phonon and isotope scattering, and wave-like tunnelling between branches, on forces from r²SCAN", "program": "The DFT code, phono3py 4.13 and FourPhonon 1.3, with our own scripts for the force constants", "known_error": "In our tests near 300 K, some in PBEsol, crystals that were too anharmonic for this method or had imaginary modes came out at 0.3 to 4 times the measured value."}, "notes": ["Wavevectors q are in the reciprocal axes of the conventional cell.", "The values leave out spin–orbit coupling.", "The remaining notes are on the crystal's structure and ground state.", "In our tests on compounds of Rh, Ir, Pd, Pt or Au with oxygen or a halogen, the gap in r²SCAN was typically 30 to 50% narrower than HSE06's, which may itself be too wide."], "caution": "Some of these results are doubtful; see the notes after them.", "values": {"conductivity_W_per_m_K": null}, "structure": {"cell": {"a": 5.614, "c": 10.438}, "sites": [["Na", "4a", 0, 0, 0.25], ["Au", "4d", 0, 0.5, 0], ["F", "16l", 0.1736, 0.6736, 0.1305]], "relaxed_in": "r²SCAN", "starting_structure": "a measured one from the Crystallography Open Database"}, "ground_state": {"method": "r²SCAN", "program": "dft", "energy_above_hull_meV_per_atom": 0, "magnetic_order": "none"}, "notes_on_the_results": {"notes": ["The conductivity isn't settled, since at 600 K the calculated widths of its phonons are on average 13.3% of their frequencies, and we trust this perturbation theory only up to 8%. Without four-phonon scattering, whose calculated rates are unsure once they are so high, the mean width would be 6.4%. The fitted force constants give no imaginary phonon.", "The solution itself came to 0.87 W/(m K), as a mean over directions. That and the figures below may be far off, and count as no values. In our tests, crystals that were too anharmonic mostly came out at 0.4 to 0.9 times their measured conductivities, but CuI at 4 times. The force constants were fitted to the forces in 76 randomly displaced supercells, with Born charges found by perturbation theory with r²SCAN.", "By direction, the solution came to 0.82 W/(m K) in the plane of a and b, and 0.97 along c.", "The heat capacity is 2.89 MJ/(m³ K). In displacements as large as classical thermal motion's, the cubic forces are 27% of the harmonic ones. The strongest bonds set that figure, which says little of a loosely held atom. Over all the modes, most of which carry little heat, the phonons' widths are on average 13.3% of their frequencies, and would be 6.4% without four-phonon scattering. Four-phonon collisions make 29% of the scattering of those that carry the heat.", "Half of the heat is carried by phonons below 44 cm⁻¹, and nine tenths below 230, in a spectrum that reaches 628 and whose widest gap runs from 285 to 534. Half is carried by free paths of over 3.9 nm, in modes that hold 1.3% of the heat capacity. Half is carried by phonons that are faster than 1.7 km/s, and half by those that live longer than 2.2 ps. These medians follow whichever modes still carry the heat, so more scattering can raise them.", "By frequency, in steps of 100 cm⁻¹ from zero, the shares of the heat are 82, 7, 5, 0, 0 and 5%, with 1% above 600. By branch, counted from the lowest at each wavevector, the first 6 carry 23, 27, 23, 3, 3 and 2%, and the other 30 together 19%.", "These are the 8 modes with the largest shares of the heat on this mesh of 810 wavevectors, each with its number of equivalent wavevectors, its frequency, speed and lifetime, and their joint share: branch 3 at q = (1/9, 0, 0), ×4, 20 cm⁻¹, 3.0 km/s, 9.1 ps, 3.5%; branch 1 at q = (1/9, 0, 1/5), ×8, 16 cm⁻¹, 1.8 km/s, 15 ps, 3.4%; branch 2 at q = (1/9, 0, 0), ×4, 14 cm⁻¹, 2.1 km/s, 18 ps, 3.4%; branch 3 at q = (0, 0, 1/5), ×2, 22 cm⁻¹, 3.4 km/s, 13 ps, 3.0%; branch 3 at q = (1/9, 0, 1/5), ×8, 30 cm⁻¹, 3.1 km/s, 3.7 ps, 2.5%; branch 2 at q = (1/9, 1/9, 1/5), ×8, 22 cm⁻¹, 1.9 km/s, 9.7 ps, 2.2%; branch 3 at q = (1/9, 1/9, 0), ×4, 31 cm⁻¹, 3.2 km/s, 4.8 ps, 1.8%; branch 3 at q = (1/9, 1/9, 1/5), ×8, 37 cm⁻¹, 3.0 km/s, 2.8 ps, 1.6%. The modes nearest Γ also stand for the longer waves that the mesh misses, so their shares, and those of the lowest frequencies, depend on the mesh. The four-phonon rates are sampled at random, so the lifetime and share of a mode that is scattered mostly that way can be far off.", "It would be 64% higher without four-phonon scattering, the same with one isotope of each element, and the same by relaxation times, which treat every collision as resisting the flow. The rise without four-phonon scattering is more than those collisions' share suggests, partly since it rests on modes with little other scattering, which are sampled coarsely. Tunnelling between modes gives 37% of it, or 0.32 W/(m K), which is left out of the shares of the heat above. Our own correction for the longest sound waves, which phono3py's mesh samples poorly, gives 7% of the conductivity. In grains of 100 nm, whose walls scatter every phonon, it is 0.82 W/(m K), or 94% as much. That includes 0.32 W/(m K) of tunnelling, which was calculated again with the walls' scattering added to the modes' widths. Of the heat in those grains, tunnelling aside, half is carried below 46 cm⁻¹ and nine tenths below 237, and the lowest three branches carry 70%. With tunnelling, the conductivity within such a grain is 0.78 W/(m K) along a, 0.78 along b and 0.91 along c. Tunnelling isn't calculated again for the mean values without four-phonon scattering and with one isotope of each element, but is held at 0.32 W/(m K).", "By the fitted force constants, the lowest optical mode at Γ is 59 cm⁻¹, moving the atoms mostly along c, with 75% of its kinetic energy on Au and 25% on F; and the lowest mode of the waves that double the cell, at the zone-boundary point q = (0, 0, 1), is 49 cm⁻¹, moving the atoms mostly perpendicular to c, with 76% of its kinetic energy on Au and 24% on F. A mode can be low because its atoms are heavy, so these shares needn't show which atom is held most loosely.", "At 600 K its phonons are strongly damped. Heat then also shifts their frequencies, which is left out, and can change the value by a third or more.", "A separate calculation of its harmonic spectrum, by frozen waves, found no imaginary mode at its own wavevectors.", "The remaining notes are on the crystal's structure and ground state.", "Learned potentials relaxed some other structures of this formula and put them higher, and DFT didn't calculate them, so one may still be lower."]}, "run_times": {"this_property": ["Drawing of randomly displaced supercells: 1 s on 4 vCPUs (AMD EPYC).", "r²SCAN single point, 28 runs: from 8 s to 22 s (both of those: 60 atoms, 6 k-points) on 16 vCPUs, summing to 5.3 min.", "r²SCAN single point, 52 runs: from 8 s (36 atoms, 4 k-points) to 35 s (48 atoms, 2×2×2 k-mesh) on 4 vCPUs (AMD EPYC), summing to 17 min.", "r²SCAN DFPT permittivity and Born charges with their ground state (12 atoms, 5×5×5 k-mesh, further k-points of its own for the field's response): 11 s on 16 vCPUs (AMD EPYC).", "phono3py and FourPhonon, phonon Boltzmann transport with three-phonon scattering and randomly sampled four-phonon processes, after a fit of force constants to given forces (12 atoms, 810 three-phonon q-points): 3.7 min on 16 vCPUs (AMD EPYC).", "Together these used 3.6 vCPU-hours."]}}